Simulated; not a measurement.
{"formula": "Cs2PtAs", "space_group": "Amm2", "property": "band gap", "method": {"name": "HSE06, without phonons or spin–orbit coupling", "program": "dft", "known_error": "In our tests HSE06 closed several narrow gaps, of up to 0.3 eV, and an optical one of 0.75 eV. A zero can also be false where the real crystal has a lower symmetry."}, "notes": ["The remaining notes are on the crystal's structure and ground state.", "r²SCAN+rVV10 can give a metal moments that are too large, or that the real one lacks, and can choose the wrong order."], "structure": {"cell": {"a": 6.839, "b": 11.008, "c": 7.462}, "sites": [["Cs", "4d", 0, 0.1678, 0], ["Cs", "4e", 0.5, 0.1753, 0.3337], ["Pt", "4c", 0.292, 0, 0.6697], ["As", "2a", 0, 0, 0.4988], ["As", "2b", 0.5, 0, 0.9288]], "relaxed_in": "r²SCAN+rVV10", "starting_structure": "a calculated one from the Alexandria database"}, "values": {"band_gap_eV": 0.0, "sizes_of_the_largest_moments_within_atomic_spheres_μB": {"Pt": 0.24, "As": 0.16}}, "ground_state": {"method": "r²SCAN+rVV10", "program": "dft", "energy_above_hull_meV_per_atom": 0, "band_gap_eV": 0.0, "band_gap_with_spin_orbit_eV": 0.0, "magnetic_order": "antiferromagnetic"}, "notes_on_the_results": {"notes": ["The remaining notes are on the crystal's structure and ground state.", "Spin–orbit coupling takes the ground state's density of states at the Fermi level from 0.31 to 0.38 per eV per atom."]}, "run_times": {"this_property": ["HSE06 single point with band energies (16 atoms, 36 k-points, bands at 11 k-points, spin-polarised): 3.5 min on 32 vCPUs (Intel Xeon)."]}}